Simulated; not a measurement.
{"formula": "MnN", "space_group": "P6_3/mmc", "property": "plasma frequency and Fermi velocity", "method": {"name": "r²SCAN", "program": "The DFT code and BoltzTraP2 26.3.1", "known_error": "In our tests on 28 metals, its plasma frequencies missed the measured ones by 13% in the median and were mostly too high, most of all in the magnets Fe and FeSn, at 1.7 and 2.6 times the measured."}, "notes": ["BoltzTraP2 interpolated the bands from 1548 irreducible k-points. The sums over the Fermi surface are at 300 K, without spin–orbit coupling, averaged over magnetic domains. The plasma frequency is Drude's, unscreened. All electrons are taken to have one mean free path λ, which isn't calculated. Correlations that make electrons heavier are left out.", "These are the figures of the magnetic order that is given, and can change much with that order.", "The remaining notes are on the crystal's structure and ground state.", "r²SCAN can give a metal moments that are too large, or that the real one lacks, and can choose the wrong order.", "r²SCAN's large moments on Mn made several metals' volumes over 5% too large in our tests."], "caution": "The crystal's structure or ground state is in some doubt; see the notes after the results.", "structure": {"cell": {"a": 2.899, "c": 5.076}, "sites": [["Mn", "2a", 0, 0, 0], ["N", "2c", "1/3", "2/3", 0.25]], "relaxed_in": "r²SCAN", "starting_structure": "a guess, made by putting other elements into a known structure and scaling its cell"}, "values": {"plasma_frequency_eV": 3.33, "rms_fermi_velocity_1e5_m_per_s": 3.21, "resistivity_times_mean_free_path_1e-16_ohm_m2": 15.0, "lowest_plasma_frequency_eV": 2.69, "highest_plasma_frequency_eV": 4.33, "resistivity_times_mean_free_path_along_best_axis_1e-16_ohm_m2": 8.92, "resistivity_times_mean_free_path_along_worst_axis_1e-16_ohm_m2": 22.7}, "ground_state": {"method": "r²SCAN", "program": "dft", "energy_above_hull_meV_per_atom": 126, "magnetic_order": "antiferromagnetic"}, "notes_on_the_results": {"notes": ["The plasma frequency is 2.69 eV in the ab plane and 4.33 along c, with a root mean square of 3.33. On their own k-mesh, these sums have 0.38 states per eV and atom at the Fermi level.", "The resistivity times λ is 22.7 × 10⁻¹⁶ Ω m² in the ab plane and 8.92 along c, with a harmonic mean of 15.0.", "The remaining notes are on the crystal's structure and ground state.", "The crystal lies 126 meV per atom above another structure of this formula, one from the Materials Project in space group Fm-3m.", "A non-collinear magnetic order, of which none was calculated, is likely to be lower.", "In its magnetic order, a distortion shifts atoms by up to 0.05 Å, which is averaged out in the structure that is given."]}, "run_times": {"this_property": ["r²SCAN single point with band energies, 9 runs (16 atoms, 2,016 k-points, spin-polarised): from 36 s (bands at 225 k-points) to 58 s (bands at 588 k-points) on 16 vCPUs (AMD EPYC), summing to 7.2 min.", "BoltzTraP2, band interpolation and Boltzmann transport, 4 runs (16 atoms, 16 bands): from 6 s (96 irreducible k-points) to 18 s (1,548 irreducible k-points) on 4 vCPUs (AMD EPYC), summing to 39 s.", "Together these used 2.0 vCPU-hours."]}}